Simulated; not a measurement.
{"formula": "KGa2VO6", "space_group": "C2/c", "property": "spin–orbit splittings at the band edges", "method": {"name": "r²SCAN with spin–orbit coupling", "program": "dft", "known_error": "In our tests on 11 semiconductors with no atom heavier than tellurium, r²SCAN's split-off energies were typically 5% under the measured ones (in Carrier and Wei, arXiv:cond-mat/0403409), while its gaps are usually too narrow, and its spin splittings have had only one test against measurement (Sakano et al., arXiv:1205.3005)."}, "notes": ["The bands, and so the gap, were made self-consistent with spin–orbit coupling, with no atom moved.", "The crystal has an inversion, which with time reversal keeps every level twofold, so no band's spins are split.", "Coordinates of k are in the reciprocal axes of the conventional cell.", "The remaining notes are on the crystal's structure and ground state.", "In a chromate or an alkali metal's vanadate, the gap in r²SCAN can be too wide, as four were by 15 to 23% in our tests."], "values": {"r²SCAN_gap_without_the_coupling_eV": 3.36, "r²SCAN_gap_with_the_coupling_eV": 3.36, "valence_top_at": "near k = (0.33, 0, −0.29)", "conduction_bottom_at": "zone-boundary point k = (0, 1, 0)", "valence_spin_splitting_meV": 0, "valence_spin_splitting_coefficient_α_eV_Å": 0, "conduction_spin_splitting_meV": 0, "conduction_spin_splitting_coefficient_α_eV_Å": 0}, "structure": {"cell": {"a": 8.92, "b": 11.518, "c": 6.122, "beta": 113.38}, "sites": [["K", "4e", 0, 0.1039, 0.25], ["Ga", "8f", 0.1257, 0.4262, 0.1535], ["V", "4e", 0, 0.8017, 0.25], ["O", "8f", 0.0801, 0.2769, 0.0056], ["O", "8f", 0.1205, 0.4494, 0.4552], ["O", "8f", 0.1425, 0.1052, 0.7254]], "relaxed_in": "r²SCAN", "starting_structure": "a calculated one from the Alexandria database"}, "ground_state": {"method": "r²SCAN", "program": "dft", "energy_above_hull_meV_per_atom": 59, "magnetic_order": "none"}, "notes_on_the_results": {"notes": ["Without the coupling, neither edge is a threefold level that lies clear of the other bands, so no split-off energy is given."]}, "run_times": {"this_property": ["r²SCAN+SOC single point with band energies (20 atoms, 36 k-points, with a search for the band edges over many further k-points): 21 s on 16 vCPUs (Intel Xeon)."]}}